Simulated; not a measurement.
{"formula": "TiBe12", "space_group": "I4/mmm", "property": "the elastic constants, and the bulk, shear and Young's moduli", "method": {"name": "small strains, starting from the crystal as relaxed in vdW-DF-cx", "program": "VASP 6.6.1", "run_in": "vdW-DF-cx", "as_run": ["VASP strained the relaxed crystal, in vdW-DF-cx."], "in_general": "The cell is strained slightly along each independent direction, its atoms are relaxed, and the elastic constants are read from the stresses, in the ground state's own method and magnetic order. The moduli are Hill's means for a dense polycrystal at 0 K. They say how a perfect crystal gives at first, and nothing of when it yields or breaks. Our DFT code, VASP or ABINIT gives the forces and stresses, and our own scripts fit the constants to them. Outside our DFT code they also relax the atoms, and they correct VASP's stress for its cutoff."}, "notes": ["VASP strained the relaxed crystal, in vdW-DF-cx."], "structure": {"cell": {"a": 7.333, "c": 4.166}, "sites": [["Ti", "2a", 0, 0, 0], ["Be", "8f", 0.25, 0.25, 0.25], ["Be", "8i", 0.3506, 0, 0], ["Be", "8j", 0.2838, 0.5, 0]], "relaxed_in": "vdW-DF-cx", "starting_structure": "a calculated one from the Materials Project"}, "values": {"bulk_modulus_in_GPa": 122, "shear_modulus_in_GPa": 133, "Young's_modulus_in_GPa": 292}, "notes_on_the_results": {"notes": ["Elastic constants in GPa (atoms relaxed under strains of about 2%, x along a and y in the plane of a and b): C₁₁ = 345, C₁₂ = −1.9, C₁₃ = 31.8, C₃₃ = 285, C₄₄ = 126, C₆₆ = 114.", "A polycrystal, by Hill's mean: bulk modulus 122 GPa, shear modulus 133 GPa, Young's modulus 292 GPa, Poisson's ratio 0.10."]}, "run_times": {"this_calculation": ["The learned potential PET-OMat, finite-difference Hessian to precondition DFT's relaxation, 4 runs (13 atoms): 11 s each on 4 vCPUs (AMD EPYC), summing to 44 s.", "VASP, vdW-DF-cx relaxation in a fixed cell for the elastic constants, 4 runs (13 atoms, 14×14×14 k-mesh, 3 steps): 6.3 to 29 min each on 16 vCPUs, summing to 65 min.", "Together these used 17 vCPU-hours."]}}